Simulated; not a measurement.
{"formula": "ScHf2AuN", "space_group": "P4/mmm", "property": "electric field gradients and quadrupole couplings", "method": {"name": "r²SCAN", "program": "dft", "known_error": "These runs use's own PAW data, which differ from the ground state's."}, "notes": ["The gradients are for atoms at rest. Vzz is the tensor's principal value of largest size. A coupling is the size of eQVzz/h, for the isotope's tabulated quadrupole moment Q (Stone, IAEA, INDC(NDS)-0833, 2021).", "Spin–orbit coupling is left out, which can move the gradients at and beside Hf and Au. In our tests it moved some heavy elements' by next to nothing, and Bi's in Bi₂Se₃ by over half."], "caution": "Some of these results are doubtful; see the notes after them.", "structure": {"cell": {"a": 4.381, "c": 4.363}, "sites": [["Sc", "1a", 0, 0, 0], ["Hf", "2e", 0, 0.5, 0.5], ["Au", "1c", 0.5, 0.5, 0], ["N", "1b", 0, 0, 0.5]], "relaxed_in": "r²SCAN", "starting_structure": "a calculated one from the Alexandria database"}, "values": {"sites": {"Sc": {"Vzz_1e21_V_per_m2": -6.19, "asymmetry": 0.0, "isotope": "45Sc", "quadrupole_coupling_size_MHz": 33.0, "highest_NQR_line_MHz": 7.06}, "Hf": {"Vzz_1e21_V_per_m2": -34.4, "asymmetry": 0.28, "isotope": "177Hf", "quadrupole_coupling_size_MHz": 2805, "highest_NQR_line_MHz": 596}, "Au": {"Vzz_1e21_V_per_m2": -2.4, "asymmetry": 0.0, "Vzz_axis": "along c", "isotope": "197Au", "quadrupole_coupling_size_MHz": 31.7, "highest_NQR_line_MHz": 15.9}, "N": {"Vzz_1e21_V_per_m2": 0.26, "asymmetry": 0.0, "isotope": "14N", "quadrupole_coupling_size_MHz": 0.126, "highest_NQR_line_MHz": 0.095}}}, "ground_state": {"method": "r²SCAN", "program": "dft", "energy_above_hull_meV_per_atom": 54, "magnetic_order": "none"}, "notes_on_the_results": {"notes": ["By Löwdin's projections in the DFT code, Au's d orbitals hold 9.47 electrons, and dxy + dx²−y² − (dxz + dyz)/2 − dz² is +0.01, with z along the axis of Vzz. These counts move charge from anions to cations, so they compare only between sites with like neighbours, and to about 0.03 electron. A positive imbalance makes Vzz more positive, but uneven p orbitals, which aren't counted, often outweigh it.", "The gradient at Au is less sure than the known error says. Those of linear gold(I) were 11 to 38% too small, and those of square-planar gold(III) up to 1.9 mm/s off, most of all where the measured one is near zero.", "At Sc, Hf and N, a coarser mesh of k-points may change the gradient by up to a quarter, or by 0.04 × 10²¹ V/m² where it is small."]}, "run_times": {"this_property": ["r²SCAN single point with electric field gradients (5 atoms, 4,394 k-points): 49 s on 4 vCPUs (Intel Xeon).", "r²SCAN single point with electric field gradients on a coarser k-mesh as a check (5 atoms, 2,178 k-points): 51 s on 4 vCPUs (Intel Xeon).", "r²SCAN single point (5 atoms, 1,008 k-points): 15 s on 4 vCPUs (AMD EPYC).", "Together these used 7.7 vCPU-minutes."]}}